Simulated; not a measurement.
{"formula": "Ag2SiSe3", "space_group": "P2_1/c", "property": "point defect", "of": {"defect": "V on Ag's site", "site": ["Ag", "4e", 0.266, 0.5412, 0.7605]}, "method": {"name": "r²SCAN supercell at one k-point, searched from several starting structures in PBEsol, corrected for its size, and set against HSE06's band edges", "program": "VASP 6.6.1, with our DFT code for the band edges and the permittivity, and pydefect 0.10.1 for the correction", "known_error": "Twenty-nine levels of Ti to Cu, nearly all in tetrahedral semiconductors, were 0.2 eV from measured ones on average, but both in gaps of over 3.5 eV were 0.8 too high; formation energies were 0.5 eV off for Schottky and Frenkel pairs, nearly all in halides, and a like calculation of neutral oxygen vacancies was 0.8 eV off."}, "notes": ["Only the nearest neighbours are listed, so longer bonds may be left out.", "The remaining notes are on the crystal's structure and ground state.", "r²SCAN puts Cu's and Ag's filled d levels too high, so such a compound's gap is typically 0.6 to 1.1 eV too narrow, and can close."], "caution": "Some of these results are doubtful; see the notes after them.", "values": {"stable_charges": null, "transition_levels": null, "formation_energy_with_fermi_level_at_valence_band_top_eV": null, "formation_energy_with_fermi_level_in_mid_gap_eV": null}, "structure": {"cell": {"a": 6.865, "b": 6.967, "c": 13.838, "beta": 117.86}, "sites": [["Ag", "4e", 0.013, 0.1344, 0.3654], ["Ag", "4e", 0.266, 0.5412, 0.7605], ["Si", "4e", 0.341, 0.6551, 0.4993], ["Se", "4e", 0.0387, 0.7473, 0.8476], ["Se", "4e", 0.3448, 0.1772, 0.0239], ["Se", "4e", 0.3874, 0.6964, 0.1523]], "relaxed_in": "r²SCAN", "starting_structure": "a guess, made by putting other elements into another crystal's structure, and relaxing or resizing it with learned potentials"}, "ground_state": {"method": "r²SCAN", "program": "our DFT code", "energy_above_hull_meV_per_atom": 18, "magnetic_order": "none"}, "notes_on_the_results": {"notes": ["Charges from +4 to −4 were calculated, in a supercell of 48 atoms whose images lie 9.8 Å apart. There, at one mean-value k-point, away from Γ, VASP relaxed 55 defect structures with PBEsol, and then, with r²SCAN, the best at each charge that the defect held. A relaxation stops, often at its first step in the second functional, once it is predicted to gain under 4 meV more in the first or 8 meV in the second, and that gain is counted. One that runs out of steps may have up to 50 meV left. The size correction (after Kumagai and Oba) uses a static permittivity of 10.3 to 12.2 by axis. Of two sites it is on the one that is lowest at a charge of +4, by 0.63 eV in PBEsol. Its other charges were started only there, and on another site its levels may differ.", "The band edges are HSE06's, by our DFT code, 1.7 eV apart. Aligned by the mean electrostatic potential, HSE06's valence-band top lies 0.39 eV below r²SCAN's, and its conduction-band bottom 0.18 eV above r²SCAN's, whose gap is 1.11 eV with the supercell's settings. Unless it is said below, a deep level stays put while those edges move, so its depth changes by that edge's shift.", "The defect's levels aren't settled, since at a charge of −3 and −4 the whole cell rearranged. Started from the same rearrangement, the perfect supercell gains nothing that matters in PBEsol, so the rearrangement is the defect's own, and reaches too far for this cell.", "The study goes on without counting those runs of the defect, so none of the numbers below is settled. As the Fermi level rises through the gap, the defect's charge goes from +2 to +1, then 0. (+2/+1) lies 0.41 eV above the valence-band top and 1.27 eV below the conduction-band bottom. (+1/0) isn't settled: at a charge of 0, a further electron may well be held like the one before it, but this method can't show by how much. It isn't known whether the defect can turn negative.", "At a charge of +2, with two unpaired electrons and 88% of the atoms' spin on one V, it has 4 Se at 2.50 Å and 2 Ag at 3.07 Å, where Ag had 4 Se at 2.68 to 2.81 Å and 2 Ag at 2.95 to 3.00 Å, and one Ag atom has moved 0.9 Å towards the defect's site. At a charge of +1, with three unpaired electrons and 94% of the atoms' spin on one V, it has 5 Se at 2.59 to 3.05 Å and 2 Ag at 3.05 Å, where Ag had 4 Se at 2.68 to 2.81 Å and 2 Ag at 2.95 to 3.00 Å, and lies 0.3 Å off the site.", "Formation energy, not settled: 1.39 eV with the Fermi level in mid-gap (0.14 eV at the valence-band top and 2.21 eV or less at the conduction-band bottom), under the conditions of growth that favour the defect most, with chemical potentials, counted from the elements at 0 K, of −1.72 eV for V and 0.00 eV for Ag, in equilibrium with elemental Ag, solid Ag₈SiSe₆ from Alexandria, solid SiSe₂ (structure by analogy) and solid V₃Se₄ from the Materials Project. These energies put the crystal 18 meV per atom above its competing phases of other formulas, which is within the functional's error, so it is taken as level with them, which narrows the chemical potentials' range or fixes them.", "At a charge of +2 the defect can capture an electron from the conduction-band bottom, which frees 1.27 eV. Its luminescence isn't settled, since its levels aren't, so these numbers are only for information. The atoms then move, by 8.7 amu^½ Å in mass-weighted distance, and give 0.47 eV to phonons, so the emission peaks at 0.80 eV. Of that relaxation, 0.07 eV is the correction for the cell's size, mostly for the ions' polarisation beyond it. The motion and its forces are only those within the cell. By the forces that set off that motion, the phonons' mean energy is 19 meV, and so the Huang–Rhys factor is 25. That makes the band 0.22 eV wide at half its height in the cold, and 0.38 eV at 300 K. The two states' parabolas cross 0.34 eV up, which is the classical barrier to capture without light. Any error in HSE06's gap passes into these energies.", "At a charge of −1, −2, −3 and −4 at least one starting structure didn't settle, or rearranged the whole cell, and is left out. Where V has a partly filled d or f shell, its levels are less sure, since r²SCAN misplaces such a shell. At a charge of +4 a state with two unpaired electrons lay lowest in PBEsol, but had some of its charge in a band. So the one that was kept, with no unpaired electrons, may be an excited state, and that charge more stable than it seems.", "These further numbers aren't settled. States at a charge of −3 and −4 aren't counted, since the whole cell rearranged. If they are counted, then by r²SCAN's own states, at +4, +3, +2, +1, 0, −1, −2, −3 and −4, (+1/0) lies 0.12 eV inside the conduction band, the uncounted state at a charge of −3 misses being stable by 0.61 eV and the uncounted state at a charge of −4 misses being stable by 2.57 eV.", "The remaining notes are on the crystal's structure and ground state.", "An estimate puts this formula's other structure higher. It rests on a stored DFT result in our DFT code's r²SCAN+rVV10, shifted by a fit to the scale of our DFT code's r²SCAN. Only the shift depends on a structure that a learned potential relaxed."]}, "run_times": {"this_property": ["Our DFT code, r²SCAN single point (24 atoms, 18 k-points): 22 s on 4 vCPUs (AMD EPYC).", "Our DFT code, HSE06 single point with band energies (24 atoms, 36 k-points, bands at 3 k-points): 8.3 min on 32 vCPUs (AMD EPYC).", "Our DFT code, r²SCAN single point with band energies (24 atoms, 36 k-points, bands at 4 k-points): 13 s on 16 vCPUs (AMD EPYC).", "Our DFT code, r²SCAN DFPT Γ-point phonons, permittivity and Born charges with their ground state (24 atoms, 48 k-points, further k-points of its own for the field's response): 8.9 min on 16 vCPUs (AMD EPYC).", "pydefect, finite-size charge corrections, 62 runs: 2 to 4 s each on 4 vCPUs, summing to 2.5 min.", "Its runs, timed or not, include those on the perfect crystal, and any on an element, but not those behind its hull of competing phases."]}}